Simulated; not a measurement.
{"material": "Sn(100) on Ti-ended Ti₃AlC₂(0001) (312 MAX structure)", "family": "metal films on conducting carbides and nitrides", "design": {"metal": "Sn(100)", "substrate": "Ti3AlC2(0001):Ti"}, "interface": "Sn(100) on Ti-ended Ti₃AlC₂(0001) (312 MAX structure)", "metal_structure": "β-tin", "model": "A clean film on a clean face, at 0 K. It is strained to a common cell with at least six of its atoms to a layer, and never to a smaller one or a multiple of that, even where the two lattices match, so it usually meets the face at many different sites. The work of adhesion is the work to part them, or twice the metal's surface energy if that is less. The contact angle follows from it by the Young–Dupré equation.", "method": "r²SCAN+rVV10 with PAW at 450 eV, in the DFT code. The learned potential PET-MAD searched for the face's reconstruction and the film's placing, and DFT relaxed the lowest that it found, with the ceramic's lower half held and the film's outer layers rigid. There is no dipole correction. Each material's crystal and surface energy, and an insulator's band edges, were calculated once beforehand, and aren't among this design's timed runs.", "check_against_measurements": {"summary": "The work of adhesion was compared with published wetting, mostly read at second hand (Samsonov 1980, Xiao 1996, Nicholas 1998, Frage 2002, and others). Nearly all is of liquid drops, whose works were divided by 0.78, the median ratio of the liquids' measured tensions to the calculated surface energies. Only six pairs on these crystals were scored, too few for a verdict. Changes between Ag, Cu, Co and Ni on TiN were 0.89 J/m² off, against 1.68 for predicting none. The one change of substrate was 2.7 J/m² off, against a single doubtful angle for Co on ZrN, so the least change is supported only for a change of metal. On TiN and TiC, Ag, Cu, Co and Sn came out 0.5 to 1.2 J/m² too high. Pairs that reacted in the laboratory or were disputed were left out, though some are allowed here, such as Co on TiC. The angle was not scored, and the height is unchecked. Those six are all on the rock salt structure. Two that were found later, Cu on Mo₂C and Ag on Ti₂SnC, were missed by 0.1 and 0.2 J/m². The second was calculated to wet fully, so its value is just twice silver's surface energy. The other structures are unchecked, as are films of Sb, Bi and compounds.", "properties": {"work of adhesion": {"bar": "missed, with an error in a change of 1.30 J/m² where at most 0.45 was allowed, on 4 independent changes where 8 were needed", "least_change_taken_as_resolved": "1.5 J/m²"}}}, "warnings": ["This face's ending names its highest atoms, or an ionic crystal's highest cation, which needn't make up its whole outer plane."], "caution": "Some of these results are doubtful; see the notes after them.", "work_of_adhesion_J_per_m2": 1.19, "work_to_part_J_per_m2": 3.32, "work_to_part_before_sides_relax_J_per_m2": 3.56, "work_to_part_by_PET_MAD_J_per_m2": 2.99, "given_back_as_sides_relax_J_per_m2": {"film": 0.21, "ceramic": 0.03}, "contact_angle_degrees": 0, "metal_surface_energy_J_per_m2": 0.59, "ceramic_surface_energy_mean_of_both_faces_J_per_m2": 2.29, "first_layer_above_highest_ceramic_atom_angstrom": 2.34, "first_layer_to_nearest_ceramic_atom": {"Sn–Ti": {"least_angstrom": 2.76, "mean_angstrom": 2.81, "film_atoms": 10, "film_atoms_near_the_least": 10, "near_means_within_angstrom": 0.35}, "Sn–C": {"least_angstrom": 3.47, "mean_angstrom": 3.62, "film_atoms": 10, "film_atoms_near_the_least": 10, "near_means_within_angstrom": 0.35}, "Sn–Al": {"least_angstrom": 9.35, "mean_angstrom": 9.43, "film_atoms": 10, "film_atoms_near_the_least": 10, "near_means_within_angstrom": 0.35}}, "in_the_top_angstrom_of_a_cell_of_the_bare_face": "1 Ti", "area_angstrom2": 97.6, "film_principal_strains": [0.0444, 0.0092], "angle_as_laid_between_film_shortest_in_plane_bond_and_face_shortest_repeat_degrees": 14.6, "k_mesh": [4, 2, 1], "crystals": ["Ti₃AlC₂ is indexed in P63/mmc, with a = 3.064 Å, c = 18.600 Å, as DFT relaxed it. It started from the Materials Project's entry mp-3747, which PET-MAD relaxed first."], "structure_relaxed_by_PET_MAD": {"cell_angstrom": [[3.064, 5.307, 0.0], [-13.788, 7.96, 0.0], [0.0, 0.0, 38.335]], "elements": ["Ti", "Ti", "Ti", "Ti", "Ti", "Ti", "Ti", "Ti", "Ti", "Ti", "Ti", "Ti", "C", "C", "C", "C", "C", "C", "C", "C", "C", "C", "C", "C", "Ti", "Ti", "Ti", "Ti", "Ti", "Ti", "Ti", "Ti", "Ti", "Ti", "Ti", "Ti", "C", "C", "C", "C", "C", "C", "C", "C", "C", "C", "C", "C", "Ti", "Ti", "Ti", "Ti", "Ti", "Ti", "Ti", "Ti", "Ti", "Ti", "Ti", "Ti", "Al", "Al", "Al", "Al", "Al", "Al", "Al", "Al", "Al", "Al", "Al", "Al", "Ti", "Ti", "Ti", "Ti", "Ti", "Ti", "Ti", "Ti", "Ti", "Ti", "Ti", "Ti", "C", "C", "C", "C", "C", "C", "C", "C", "C", "C", "C", "C", "Ti", "Ti", "Ti", "Ti", "Ti", "Ti", "Ti", "Ti", "Ti", "Ti", "Ti", "Ti", "C", "C", "C", "C", "C", "C", "C", "C", "C", "C", "C", "C", "Ti", "Ti", "Ti", "Ti", "Ti", "Ti", "Ti", "Ti", "Ti", "Ti", "Ti", "Ti", "Al", "Al", "Al", "Al", "Al", "Al", "Al", "Al", "Al", "Al", "Al", "Al", "Sn", "Sn", "Sn", "Sn", "Sn", "Sn", "Sn", "Sn", "Sn", "Sn", "Sn", "Sn", "Sn", "Sn", "Sn", "Sn", "Sn", "Sn", "Sn", "Sn", "Sn", "Sn", "Sn", "Sn", "Sn", "Sn", "Sn", "Sn", "Sn", "Sn", "Sn", "Sn", "Sn", "Sn", "Sn", "Sn", "Sn", "Sn", "Sn", "Sn"], "positions_angstrom": [[-12.258, 8.856, 21.777], [-10.688, 11.511, 21.758], [-10.74, 6.18, 21.811], [-7.684, 6.188, 21.761], [-9.212, 8.819, 21.805], [-6.178, 8.857, 21.759], [-6.161, 3.519, 21.871], [-3.047, 3.559, 21.841], [-4.639, 6.195, 21.857], [-1.523, 6.195, 21.846], [-1.544, 0.868, 21.789], [0.032, 3.505, 21.824], [-10.721, 9.729, 20.707], [-12.24, 7.081, 20.679], [-9.212, 7.069, 20.696], [-6.148, 7.076, 20.731], [-7.697, 9.723, 20.694], [-7.676, 4.413, 20.744], [-4.607, 4.414, 20.792], [-1.517, 4.42, 20.767], [-3.079, 7.07, 20.778], [-3.059, 1.774, 20.76], [-0.001, 1.758, 20.712], [1.542, 4.41, 20.727], [-9.194, 10.608, 19.412], [-10.724, 7.957, 19.414], [-7.677, 7.956, 19.409], [-4.597, 7.951, 19.444], [-9.21, 5.303, 19.412], [-6.129, 5.294, 19.444], [-3.071, 5.308, 19.465], [-0.006, 5.302, 19.443], [-4.603, 2.654, 19.468], [-1.534, 2.658, 19.445], [1.53, 2.651, 19.414], [0.001, -0.0, 19.414], [-12.261, 8.844, 18.114], [-10.731, 11.496, 18.114], [-10.728, 6.186, 18.109], [-7.663, 6.18, 18.13], [-9.196, 8.84, 18.108], [-6.131, 8.835, 18.128], [-6.13, 3.53, 18.155], [-3.072, 3.537, 18.159], [-4.599, 6.183, 18.155], [-1.539, 6.189, 18.16], [-1.541, 0.885, 18.137], [-0.008, 3.539, 18.137], [-10.731, 9.728, 17.039], [-12.263, 7.074, 17.039], [-9.193, 7.067, 17.041], [-6.128, 7.065, 17.062], [-7.661, 9.721, 17.04], [-7.659, 4.412, 17.061], [-4.599, 4.416, 17.076], [-1.544, 4.423, 17.072], [-3.067, 7.069, 17.076], [-3.076, 1.77, 17.074], [-0.014, 1.772, 17.052], [1.52, 4.426, 17.053], [-9.195, 10.614, 14.759], [-10.728, 7.96, 14.759], [-7.657, 7.954, 14.762], [-4.594, 7.955, 14.771], [-9.189, 5.301, 14.762], [-6.126, 5.302, 14.771], [-3.069, 5.307, 14.775], [-0.012, 5.312, 14.772], [-4.601, 2.653, 14.775], [-1.544, 2.659, 14.772], [1.521, 2.658, 14.763], [-0.01, 0.004, 14.763], [-10.724, 9.729, 12.473], [-12.256, 7.076, 12.473], [-9.192, 7.076, 12.473], [-6.128, 7.076, 12.473], [-7.66, 9.729, 12.473], [-7.66, 4.422, 12.473], [-4.596, 4.422, 12.473], [-1.532, 4.422, 12.473], [-3.064, 7.076, 12.473], [-3.064, 1.769, 12.473], [0.0, 1.769, 12.473], [1.532, 4.422, 12.473], [-12.256, 8.845, 11.401], [-10.724, 11.498, 11.401], [-7.66, 11.498, 11.401], [-7.66, 6.191, 11.401], [-9.192, 8.845, 11.401], [-6.128, 8.845, 11.401], [-3.064, 8.845, 11.401], [-3.064, 3.538, 11.401], [-4.596, 6.191, 11.401], [-1.532, 6.191, 11.401], [1.532, 6.191, 11.401], [-0.0, 3.538, 11.401], [-9.192, 10.614, 10.104], [-10.724, 7.96, 10.104], [-7.66, 7.96, 10.104], [-4.596, 7.96, 10.104], [-9.192, 5.307, 10.104], [-6.128, 5.307, 10.104], [-3.064, 5.307, 10.104], [-0.0, 5.307, 10.104], [-4.596, 2.653, 10.104], [-1.532, 2.653, 10.104], [1.532, 2.653, 10.104], [-0.0, 0.0, 10.104], [-10.724, 9.729, 8.824], [-12.256, 7.076, 8.824], [-9.192, 7.076, 8.824], [-6.128, 7.076, 8.824], [-7.66, 9.729, 8.824], [-7.66, 4.422, 8.824], [-4.596, 4.422, 8.824], [-1.532, 4.422, 8.824], [-3.064, 7.076, 8.824], [-3.064, 1.769, 8.824], [-0.0, 1.769, 8.824], [1.532, 4.422, 8.824], [-12.256, 8.845, 7.735], [-10.724, 11.498, 7.735], [-7.66, 11.498, 7.735], [-7.66, 6.191, 7.735], [-9.192, 8.845, 7.735], [-6.128, 8.845, 7.735], [-3.064, 8.845, 7.735], [-3.064, 3.538, 7.735], [-4.596, 6.191, 7.735], [-1.532, 6.191, 7.735], [1.532, 6.191, 7.735], [-0.0, 3.538, 7.735], [-9.192, 10.614, 5.5], [-10.724, 7.96, 5.5], [-7.66, 7.96, 5.5], [-4.596, 7.96, 5.5], [-6.128, 10.614, 5.5], [-6.128, 5.307, 5.5], [-3.064, 5.307, 5.5], [-0.0, 5.307, 5.5], [-1.532, 7.96, 5.5], [-1.532, 2.653, 5.5], [1.532, 2.653, 5.5], [3.064, 5.307, 5.5], [-3.361, 10.568, 24.211], [-6.079, 12.147, 24.208], [-9.323, 12.636, 24.224], [-11.668, 15.407, 24.264], [-15.087, 15.978, 24.262], [-5.044, 7.994, 24.199], [-7.808, 9.596, 24.219], [-11.565, 10.36, 24.154], [-13.644, 13.057, 24.174], [-16.802, 13.425, 24.212], [-3.471, 6.626, 26.943], [-6.165, 8.438, 26.946], [-9.01, 9.966, 26.998], [-11.82, 11.379, 26.96], [-14.437, 13.159, 27.015], [-2.353, 9.558, 26.966], [-5.036, 11.323, 26.939], [-7.876, 12.804, 26.951], [-10.656, 14.264, 27.018], [-13.314, 16.018, 26.939], [-3.208, 10.083, 29.901], [-5.965, 11.675, 29.901], [-8.722, 13.267, 29.901], [-11.48, 14.859, 29.901], [-14.238, 16.451, 29.901], [-5.429, 7.827, 29.901], [-8.186, 9.42, 29.901], [-10.944, 11.012, 29.901], [-13.701, 12.604, 29.901], [-16.459, 14.196, 29.901], [-3.361, 6.633, 32.835], [-6.118, 8.225, 32.835], [-8.876, 9.818, 32.835], [-11.633, 11.41, 32.835], [-14.391, 13.002, 32.835], [-2.518, 9.685, 32.835], [-5.276, 11.277, 32.835], [-8.033, 12.869, 32.835], [-10.791, 14.461, 32.835], [-13.548, 16.053, 32.835]]}, "structure_relaxed_by_DFT": {"cell_angstrom": [[3.064, 5.307, 0.0], [-13.788, 7.96, 0.0], [0.0, 0.0, 38.335]], "elements": ["Ti", "Ti", "Ti", "Ti", "Ti", "Ti", "Ti", "Ti", "Ti", "Ti", "Ti", "Ti", "C", "C", "C", "C", "C", "C", "C", "C", "C", "C", "C", "C", "Ti", "Ti", "Ti", "Ti", "Ti", "Ti", "Ti", "Ti", "Ti", "Ti", "Ti", "Ti", "C", "C", "C", "C", "C", "C", "C", "C", "C", "C", "C", "C", "Ti", "Ti", "Ti", "Ti", "Ti", "Ti", "Ti", "Ti", "Ti", "Ti", "Ti", "Ti", "Al", "Al", "Al", "Al", "Al", "Al", "Al", "Al", "Al", "Al", "Al", "Al", "Ti", "Ti", "Ti", "Ti", "Ti", "Ti", "Ti", "Ti", "Ti", "Ti", "Ti", "Ti", "C", "C", "C", "C", "C", "C", "C", "C", "C", "C", "C", "C", "Ti", "Ti", "Ti", "Ti", "Ti", "Ti", "Ti", "Ti", "Ti", "Ti", "Ti", "Ti", "C", "C", "C", "C", "C", "C", "C", "C", "C", "C", "C", "C", "Ti", "Ti", "Ti", "Ti", "Ti", "Ti", "Ti", "Ti", "Ti", "Ti", "Ti", "Ti", "Al", "Al", "Al", "Al", "Al", "Al", "Al", "Al", "Al", "Al", "Al", "Al", "Sn", "Sn", "Sn", "Sn", "Sn", "Sn", "Sn", "Sn", "Sn", "Sn", "Sn", "Sn", "Sn", "Sn", "Sn", "Sn", "Sn", "Sn", "Sn", "Sn", "Sn", "Sn", "Sn", "Sn", "Sn", "Sn", "Sn", "Sn", "Sn", "Sn", "Sn", "Sn", "Sn", "Sn", "Sn", "Sn", "Sn", "Sn", "Sn", "Sn"], "positions_angstrom": [[-12.247, 8.876, 21.737], [-10.66, 11.536, 21.728], [-10.709, 6.199, 21.744], [-7.632, 6.211, 21.74], [-9.19, 8.834, 21.744], [-6.14, 8.884, 21.738], [-6.118, 3.52, 21.795], [-3.01, 3.571, 21.765], [-4.602, 6.207, 21.785], [-1.49, 6.211, 21.776], [-1.515, 0.893, 21.725], [0.054, 3.523, 21.753], [-10.7, 9.752, 20.693], [-12.215, 7.103, 20.655], [-9.178, 7.079, 20.671], [-6.113, 7.102, 20.698], [-7.666, 9.742, 20.669], [-7.64, 4.435, 20.716], [-4.577, 4.427, 20.738], [-1.482, 4.442, 20.714], [-3.048, 7.075, 20.724], [-3.032, 1.795, 20.702], [0.023, 1.776, 20.662], [1.57, 4.425, 20.693], [-9.169, 10.627, 19.383], [-10.704, 7.973, 19.385], [-7.644, 7.971, 19.391], [-4.576, 7.969, 19.415], [-9.174, 5.318, 19.392], [-6.106, 5.313, 19.414], [-3.044, 5.323, 19.422], [0.021, 5.319, 19.401], [-4.578, 2.668, 19.422], [-1.506, 2.671, 19.398], [1.557, 2.668, 19.384], [0.027, 0.015, 19.38], [-12.236, 8.859, 18.097], [-10.705, 11.512, 18.096], [-10.703, 6.202, 18.098], [-7.639, 6.198, 18.114], [-9.172, 8.856, 18.097], [-6.107, 8.852, 18.113], [-6.108, 3.548, 18.133], [-3.048, 3.552, 18.128], [-4.576, 6.2, 18.133], [-1.515, 6.206, 18.131], [-1.514, 0.901, 18.108], [0.018, 3.554, 18.11], [-10.704, 9.74, 17.027], [-12.236, 7.088, 17.024], [-9.168, 7.083, 17.031], [-6.104, 7.081, 17.046], [-7.636, 9.737, 17.03], [-7.636, 4.428, 17.047], [-4.578, 4.433, 17.056], [-1.519, 4.438, 17.049], [-3.046, 7.086, 17.057], [-3.052, 1.785, 17.049], [0.015, 1.785, 17.031], [1.547, 4.438, 17.033], [-9.179, 10.616, 14.752], [-10.71, 7.964, 14.753], [-7.642, 7.963, 14.756], [-4.583, 7.96, 14.762], [-9.176, 5.307, 14.756], [-6.115, 5.309, 14.762], [-3.057, 5.314, 14.764], [0.004, 5.316, 14.76], [-4.589, 2.66, 14.764], [-1.527, 2.662, 14.759], [1.54, 2.661, 14.754], [0.008, 0.008, 14.753], [-10.724, 9.729, 12.473], [-12.256, 7.076, 12.473], [-9.192, 7.076, 12.473], [-6.128, 7.076, 12.473], [-7.66, 9.729, 12.473], [-7.66, 4.422, 12.473], [-4.596, 4.422, 12.473], [-1.532, 4.422, 12.473], [-3.064, 7.076, 12.473], [-3.064, 1.769, 12.473], [0.0, 1.769, 12.473], [1.532, 4.422, 12.473], [-12.256, 8.845, 11.401], [-10.724, 11.498, 11.401], [-7.66, 11.498, 11.401], [-7.66, 6.191, 11.401], [-9.192, 8.845, 11.401], [-6.128, 8.845, 11.401], [-3.064, 8.845, 11.401], [-3.064, 3.538, 11.401], [-4.596, 6.191, 11.401], [-1.532, 6.191, 11.401], [1.532, 6.191, 11.401], [-0.0, 3.538, 11.401], [-9.192, 10.614, 10.104], [-10.724, 7.96, 10.104], [-7.66, 7.96, 10.104], [-4.596, 7.96, 10.104], [-9.192, 5.307, 10.104], [-6.128, 5.307, 10.104], [-3.064, 5.307, 10.104], [-0.0, 5.307, 10.104], [-4.596, 2.653, 10.104], [-1.532, 2.653, 10.104], [1.532, 2.653, 10.104], [-0.0, 0.0, 10.104], [-10.724, 9.729, 8.824], [-12.256, 7.076, 8.824], [-9.192, 7.076, 8.824], [-6.128, 7.076, 8.824], [-7.66, 9.729, 8.824], [-7.66, 4.422, 8.824], [-4.596, 4.422, 8.824], [-1.532, 4.422, 8.824], [-3.064, 7.076, 8.824], [-3.064, 1.769, 8.824], [0.0, 1.769, 8.824], [1.532, 4.422, 8.824], [-12.256, 8.845, 7.735], [-10.724, 11.498, 7.735], [-7.66, 11.498, 7.735], [-7.66, 6.191, 7.735], [-9.192, 8.845, 7.735], [-6.128, 8.845, 7.735], [-3.064, 8.845, 7.735], [-3.064, 3.538, 7.735], [-4.596, 6.191, 7.735], [-1.532, 6.191, 7.735], [1.532, 6.191, 7.735], [-0.0, 3.538, 7.735], [-9.192, 10.614, 5.5], [-10.724, 7.96, 5.5], [-7.66, 7.96, 5.5], [-4.596, 7.96, 5.5], [-6.128, 10.614, 5.5], [-6.128, 5.307, 5.5], [-3.064, 5.307, 5.5], [-0.0, 5.307, 5.5], [-1.532, 7.96, 5.5], [-1.532, 2.653, 5.5], [1.532, 2.653, 5.5], [3.064, 5.307, 5.5], [-3.303, 10.374, 24.144], [-6.028, 11.934, 24.134], [-9.073, 12.694, 24.116], [-11.444, 15.246, 24.154], [-14.894, 16.012, 24.162], [-5.185, 7.874, 24.163], [-7.912, 9.54, 24.133], [-11.482, 10.469, 24.131], [-13.644, 13.032, 24.105], [-16.771, 13.588, 24.152], [-3.493, 6.605, 26.916], [-6.286, 8.248, 26.929], [-9.068, 9.839, 26.896], [-11.872, 11.338, 26.92], [-14.547, 12.966, 26.905], [-2.512, 9.636, 26.934], [-5.308, 11.218, 26.919], [-8.076, 12.753, 26.905], [-10.811, 14.311, 26.949], [-13.587, 15.891, 26.923], [-3.299, 10.049, 29.832], [-6.057, 11.641, 29.832], [-8.814, 13.233, 29.832], [-11.572, 14.825, 29.832], [-14.33, 16.417, 29.832], [-5.521, 7.793, 29.832], [-8.278, 9.385, 29.832], [-11.036, 10.977, 29.832], [-13.793, 12.569, 29.832], [-16.551, 14.161, 29.832], [-3.453, 6.599, 32.766], [-6.21, 8.191, 32.766], [-8.968, 9.783, 32.766], [-11.725, 11.375, 32.766], [-14.483, 12.967, 32.766], [-2.61, 9.651, 32.766], [-5.368, 11.243, 32.766], [-8.125, 12.835, 32.766], [-10.883, 14.427, 32.766], [-13.64, 16.019, 32.766]]}, "work_of_adhesion_is_capped": "The calculated work to part is larger than the metal's own work of cohesion, so the work of adhesion is the latter. The work to part is the interface's, and a margin of under about 0.1 J/m² doesn't settle which would break first.", "notes_on_the_results": {"known_limit": "The work to part is the strained film's, while the metal's surface energy is the unstrained one. The contact angle, the cap on the work of adhesion and any interface energy therefore mix the two, and may be biased where the strain changes the film's area by over 5%, as it does in this cell. The size of that bias wasn't calculated. ", "warnings": ["The first layer's atoms have moved sideways against one another by 0.5 Å in rms, so that layer has turned or rearranged under the rest of the film, and the results are for that structure. In PET-MAD this placing takes 2.99 J/m² to part, against a median of 2.99 for all 16."]}, "run_times": ["search of a film's placings with PET-MAD (184 atoms): 138 s on 16 vCPUs (AMD EPYC).", "r²SCAN+rVV10 relaxation of a slab, 5 runs (40 to 184 atoms): 72 to 1,299 s each on 16 vCPUs (Intel Xeon)."]}